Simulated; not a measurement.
{"formula": "SrCu2P2", "space_group": "I4/mmm", "property": "electric field gradients and quadrupole couplings", "method": {"name": "r²SCAN", "program": "dft", "known_error": "In our tests on 74 crystals, 83 quadrupole couplings of various elements lay typically 10% from the measured ones, and within 25% four times in five, though small ones can be far off."}, "notes": ["The gradients are for atoms at rest. Vzz is the tensor's principal value of largest size. A coupling is the size of eQVzz/h, for the isotope's tabulated quadrupole moment Q (Stone, IAEA, INDC(NDS)-0833, 2021)."], "caution": "Some of these results are doubtful; see the notes after them.", "values": {"sites": {"Sr": {"Vzz_1e21_V_per_m2": 0.16, "asymmetry": 0.0, "isotope": "87Sr", "quadrupole_coupling_size_MHz": 1.16, "highest_NQR_line_MHz": 0.193}, "Cu": {"Vzz_1e21_V_per_m2": -0.22, "asymmetry": 0.0, "Vzz_axis": "along c", "isotope": "63Cu", "quadrupole_coupling_size_MHz": 1.2, "highest_NQR_line_MHz": 0.598}, "P": {"Vzz_1e21_V_per_m2": 10.1, "asymmetry": 0.0}}}, "structure": {"cell": {"a": 4.129, "c": 9.754}, "sites": [["Sr", "2a", 0, 0, 0], ["Cu", "4d", 0, 0.5, 0.25], ["P", "4e", 0, 0, 0.3775]], "relaxed_in": "r²SCAN", "starting_structure": "a calculated one from the Open Quantum Materials Database"}, "ground_state": {"method": "r²SCAN", "program": "dft", "energy_above_hull_meV_per_atom": 23, "magnetic_order": "none"}, "notes_on_the_results": {"notes": ["By Löwdin's projections, Cu's d orbitals hold 9.74 electrons, and dxy + dx²−y² − (dxz + dyz)/2 − dz² is 0.00, with z along the axis of Vzz. These counts move charge from anions to cations, so they compare only between sites with like neighbours, and to about 0.03 electron. A positive imbalance makes Vzz more positive, but uneven p orbitals, which aren't counted, often outweigh it.", "At Sr and P, a coarser mesh of k-points may change the gradient by up to a quarter, or by 0.04 × 10²¹ V/m² where it is small.", "The remaining notes are on the crystal's structure and ground state.", "Learned potentials relaxed some other structures of this formula and put them higher, and DFT didn't calculate them, so one may still be lower."]}, "run_times": {"this_property": ["r²SCAN single point with electric field gradients, 2 runs (5 atoms): 15 s (2,304 k-points) and 24 s (4,800 k-points) on 4 vCPUs (AMD EPYC).", "r²SCAN single point (5 atoms, 1,125 k-points): 10 s on 4 vCPUs (AMD EPYC).", "Together these used 3.3 vCPU-minutes."]}}